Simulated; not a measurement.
{"formula": "K3Sb", "space_group": "Fm-3m", "property": "point defect", "of": {"defect": "K vacancy", "site": ["K", "8c", 0.25, 0.25, 0.25]}, "method": {"name": "r²SCAN+rVV10 supercell at one k-point, searched from several starting structures in PBEsol, corrected for its size, and set against HSE06's band edges", "program": "VASP 6.6.1, with our DFT code for the band edges and the permittivity, and pydefect 0.10.1 for the correction", "known_error": "This sort of defect wasn't checked systematically, but donors' levels deeper than 0.1 eV were 0.4 eV from measured ones on average, and anion vacancies' 0.6 eV, and localised holes were up to 0.8 eV too deep; formation energies were 0.5 eV off for Schottky and Frenkel pairs, nearly all in halides, and a like calculation of neutral oxygen vacancies was 0.8 eV off."}, "notes": ["Only the nearest neighbours are listed, so longer bonds may be left out.", "The remaining notes are on the crystal's structure and ground state.", "The gap in r²SCAN+rVV10 is typically 20 to 30% too narrow, by our tests.", "With spin–orbit coupling a gap in r²SCAN+rVV10 is usually too narrow, so it needn't be nearer the real one than the gap without."], "caution": "Some of these results are doubtful; see the notes after them.", "values": {"host_band_gap_eV": 1.47, "stable_charges": [0, -1], "further_charges_may_be_stable": true, "transition_levels": [{"charges": "0/-1", "above_valence_band_eV": 0.42, "below_conduction_band_eV": 1.05, "kind": "hole localised at the defect"}], "formation_energy_with_fermi_level_at_valence_band_top_eV": {"0": 0.12, "-1": 0.53}, "formation_energy_with_fermi_level_in_mid_gap_eV": -0.2, "growth_for_these_energies": {"favours_the_defect": "most", "chemical_potentials_from_elements_at_0_K_eV": {"K": -0.52}, "in_equilibrium_with": ["solid K₂Sb (structure by analogy)"]}, "opposite_growth": {"chemical_potentials_from_elements_at_0_K_eV": {"K": 0.0}, "in_equilibrium_with": ["elemental K"], "adds_to_formation_energy_eV": 0.52}, "unpaired_electrons": {"0": 1, "-1": 0}}, "structure": {"cell": {"a": 8.382}, "sites": [["K", "4a", 0, 0, 0], ["K", "8c", 0.25, 0.25, 0.25], ["Sb", "4b", 0.5, 0.5, 0.5]], "relaxed_in": "r²SCAN+rVV10", "starting_structure": "a measured one from the Crystallography Open Database"}, "ground_state": {"method": "r²SCAN+rVV10", "program": "our DFT code", "energy_above_hull_meV_per_atom": 0, "magnetic_order": "none"}, "notes_on_the_results": {"notes": ["Charges from +1 to −1 were calculated, in a supercell of 48 atoms whose images lie 11.9 Å apart. There, at one mean-value k-point, away from Γ, VASP relaxed eight defect structures with PBEsol, and then, with r²SCAN+rVV10, the best at each charge that the defect held. A relaxation stops, often at its first step in the second functional, once it is predicted to gain under 4 meV more in the first or 8 meV in the second, and that gain is counted. One that runs out of steps may have up to 50 meV left. The size correction (after Kumagai and Oba) uses a static permittivity of 14.3. Of two sites it is on the one that is lowest at a charge of −1, by 0.13 eV in PBEsol. Its other charges were started only there, and on another site its levels may differ.", "Aligned by the mean electrostatic potential, HSE06's valence-band top lies 0.19 eV below r²SCAN+rVV10's, and its conduction-band bottom 0.11 eV below r²SCAN+rVV10's, whose gap is 1.39 eV with the supercell's settings. These values leave out spin–orbit coupling, which narrows the ground state's gap by 0.13 eV. Unless it is said below, a deep level stays put while those edges move, so its depth changes by that edge's shift.", "At the level (0/−1) the hole is localised on a single Sb (one with 12 K neighbours). Its energy is taken from the orbital that it empties, in the distorted cell with that orbital filled, since r²SCAN would spread it out, and moves with the valence-band top from r²SCAN to HSE06. In our tests holes that spread this far over their neighbours came out 0.2 to 0.3 eV too deep in a cell of the usual size. It isn't known whether the defect can turn positive, since no starting structure put a second hole into the first one's distortion.", "At a charge of −1, one K atom nearby moves 1.3 Å, to lie between two empty sites, and then has 9 K at 3.54 to 4.11 Å and 3 Sb at 3.62 to 3.66 Å, while 3 other K atoms move 1.0 to 1.1 Å towards the site. At a charge of 0 the defect has the localised hole. 43% of its orbital is on one Sb, with 22% in all on two more Sb and 15% in all on two K, up to 5.9 Å away. The first Sb's 12 bonds to K, of 3.52 to 4.25 Å, lengthen by between 0.00 and 0.21 Å.", "The following capture's numbers are only for information, and aren't settled, since the carrier is loosely trapped, and in GaN such a one's emission came out 0.8 eV too low. At a charge of 0 the defect can capture an electron from the conduction-band bottom, which frees 1.05 eV. The atoms then move, by 3.1 amu^½ Å in mass-weighted distance, and give 0.25 eV to phonons, so the emission peaks at 0.81 eV. Of that relaxation, 0.15 eV is the correction for the cell's size, mostly for the ions' polarisation beyond it. The motion and its forces are only those within the cell. By the forces that set off that motion, the phonons' mean energy is 17 meV, and so the Huang–Rhys factor is 15. That makes the band 0.15 eV wide at half its height in the cold, and 0.27 eV at 300 K. The two states' parabolas cross 0.66 eV up, which is the classical barrier to capture without light. Any error in HSE06's gap passes into these energies.", "With the Fermi level less than 0.93 eV below the conduction-band bottom its energy is below zero, so it would form until it had pushed the Fermi level back.", "Another form of this crystal is 1 meV per atom lower, so this one may be unstable to a distortion that this supercell can't hold."]}, "run_times": {"this_property": ["Our DFT code, r²SCAN single point, 2 runs (4 atoms): 6 s (4×4×4 k-mesh) and 6 s (7×7×7 k-mesh) on 4 vCPUs (AMD EPYC).", "Our DFT code, r²SCAN single point with band energies, 2 runs (4 atoms, 4×4×4 k-mesh): 5 s (bands at 2 k-points) and 7 s (bands at 32 k-points) on 4 vCPUs (AMD EPYC).", "Our DFT code, HSE06 single point (4 atoms, 5×5×5 k-mesh): 11 s on 16 vCPUs (AMD EPYC).", "Our DFT code, r²SCAN single point with band energies (4 atoms, 5×5×5 k-mesh, bands at 4 k-points): 5 s on 4 vCPUs (AMD EPYC).", "Our DFT code, r²SCAN DFPT Γ-point phonons, permittivity and Born charges with their ground state (4 atoms, 6×6×6 k-mesh, further k-points of its own for the field's response): 28 s on 4 vCPUs (AMD EPYC).", "pydefect, finite-size charge corrections, 15 runs: 2 to 4 s each on 4 vCPUs, summing to 38 s.", "Its runs, timed or not, include those on the perfect crystal, and any on an element, but not those behind its hull of competing phases."]}}